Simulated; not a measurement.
{"material": "amorphous SiO₂/largely crystalline HfO₂ with an oxide layer of 75% Ho and 25% Ti", "family": "dipole layers between amorphous silica and largely crystalline hafnia", "design": {"dopant": "Ti", "codopant": "Ho", "share": 75}, "added_cations_1e14_per_cm2": {"Ho": 5.44, "Ti": 1.81}, "method": "Learned potentials made this structure. NEP89 quenched the two films, and PET-MAD relaxed them, and then, with every mass set to 25 u, melted the middle of the stack at 5000 K, held it at 3200 K for 4.5 ps, cooled it to 1400 K in 9 ps and then to 100 K, and relaxed it. r²SCAN in our DFT code at 500 eV (PAW, Γ point, dipole correction) then relaxed it for up to 12 steps, towards 0.12 eV/Å. Atoms tagged 0 stayed where the potentials put them, and those tagged 2 moved as one body. The undoped stacks' and crystalline oxides' values were calculated beforehand in our DFT code, with the same PAW files. A threshold shift is the vacuum step of a blank, which is the same stack with a layer of HfO₂, less this stack's. The learned potential is poor for open 4f shells, so it melted Y in place of Ho, and only the DFT relaxation tells the two apart. There Ho is trivalent, with its 4f electrons held in the core, so their levels are left out of the gap.", "check_against_measurements": "This method missed its check: for six elements, differences between mean shifts were 0.32 V off, where 0.25 was allowed and predicting no change gives 0.44. That supports a large change's direction, and not its size. The other quantities are unchecked. No measured shift was compared for Ho. Measured with Ti alone, in other stacks: about +0.25 V for 1 nm of its oxide (Maeng et al., Applied Physics Letters 96, 082905, 2010).", "limits": "There is no silicon channel, gate metal or fixed charge, and the layer was put at the interface by hand. The potentials have no explicit long-range electrostatics. PET-MAD's energies favour large dipoles more than r²SCAN's do, so it probably exaggerates differences between layers. The slab's free faces can set its gap. The melt's height is fixed by an assumed volume for each oxide, which the added thickness mostly repeats.", "note": "This is one small glass. Its step scatters from glass to glass by 0.6 to 1.2 V, depending on the layer, so only the mean of many is a prediction. A state's shares are as our DFT code divides it among the atoms, and another division would give other shares.", "caution": "Some of these results are doubtful; see the notes after them.", "zero_of_the_shifts": "The blank only adds HfO₂ to HfO₂, which should shift nothing, yet its vacuum step lies 0.26 ± 0.05 V from that of the stack with no layer, for an unknown cause. So the zero of these shifts is unsure by about that much, and those from the blank were mostly more negative than the measured ones. This layer's mean shift is negative from the blank and positive from the stack with no layer, so the calculation doesn't show which way it moves a threshold.", "threshold_shift_of_all_cells_V": {"mean": -0.199, "standard_error": 0.074, "cells": 127, "mean_from_the_stack_with_no_layer": 0.061}, "r2SCAN": {"vacuum_step_hafnia_less_silica_eV": -0.966, "slab_gap_eV": 3.76, "highest_filled_state_shares": {"O": 0.96, "Si": 0.0, "Hf": 0.04, "Ho": 0.0, "Ti": 0.0}, "lowest_empty_state_shares": {"O": 0.22, "Si": 0.0, "Hf": 0.03, "Ho": 0.02, "Ti": 0.73}, "threshold_shift_V": -0.724, "largest_force_left_eV_per_angstrom": 0.078, "dopants": {"Ho": {"effective_coordination_number": 5.07, "oxygen_bond_angstrom": 2.248, "share_of_its_oxygens_on_Si": 0.35, "share_of_its_oxygens_on_Hf": 0.58}, "Ti": {"effective_coordination_number": 3.83, "oxygen_bond_angstrom": 1.822, "share_of_its_oxygens_on_Si": 0.25, "share_of_its_oxygens_on_Hf": 0.5}}, "Si_O_Si_bridges": 44, "oxygens_on_one_Si": 8, "O_O_bonds": 0}, "structure_from_the_learned_potentials": {"cell_angstrom": [10.5, 10.5, 29.0], "elements": "O O O O O O O O O Si O O Si Si O Si Si Si O O O O O O O Si O O O O O Si O O O O O O O O O O Si Si Si O Si O O O Si O O O Si Si O O Si Si Si O Si O Si Si O O Si O Si Si O Hf O O O O O O O Hf Hf O O O Hf Hf O Hf O O O Hf Hf O Hf O O O Hf O O O O O O Hf O O O O Hf O O Hf O Hf Hf O O O O Hf O Hf O O O O O Hf O Hf Hf O Hf Hf O Hf O Hf O O Ho O O O O Ti O O Ho O O Ho Ho O O O Ti O Ho O Ho", "tags": "100100010010101110101101110110001101111000110010000000101110111110110000222121121221112121122211111112121211212221111122122112111222221221222122111111111111111111111", "positions_angstrom": [[2.395, 4.16, 11.761], [7.977, 2.748, 6.947], [0.426, 9.484, 7.529], [4.48, 6.497, 12.714], [2.584, 2.646, 5.819], [4.185, 0.449, 6.28], [9.515, 9.741, 5.342], [1.687, 5.887, 9.986], [2.039, 4.202, 7.845], [7.746, 1.691, 8.142], [10.258, 10.207, 12.244], [6.371, 1.012, 7.685], [2.455, 1.083, 9.554], [0.568, 9.525, 5.902], [4.992, 4.074, 10.935], [5.365, 5.22, 9.775], [3.203, 6.751, 13.696], [9.56, 9.828, 8.317], [5.606, 0.443, 10.326], [1.297, 8.131, 5.405], [8.636, 6.109, 10.168], [3.226, 10.19, 9.782], [8.597, 4.931, 5.705], [4.837, 8.543, 10.872], [7.577, 1.975, 9.777], [1.505, 5.514, 11.546], [0.085, 3.268, 6.317], [6.456, 8.087, 13.032], [5.995, 6.394, 10.698], [8.351, 9.051, 7.561], [9.152, 0.88, 8.147], [5.559, 10.349, 6.938], [9.502, 0.308, 17.803], [7.99, 5.65, 12.72], [2.138, 6.81, 7.581], [1.17, 1.113, 10.54], [9.826, 9.261, 9.79], [6.861, 1.673, 12.398], [10.431, 5.332, 11.914], [9.245, 4.48, 8.289], [2.243, 1.184, 7.971], [7.773, 6.522, 7.656], [9.06, 6.25, 11.718], [3.148, 1.563, 13.726], [9.147, 3.828, 6.781], [1.614, 5.299, 5.522], [3.626, 3.218, 11.268], [8.038, 7.598, 5.32], [1.598, 0.23, 5.569], [6.657, 4.666, 8.916], [1.607, 3.85, 6.327], [4.051, 5.562, 8.839], [10.165, 6.702, 6.685], [6.602, 9.758, 5.798], [7.003, 0.947, 10.953], [1.216, 6.734, 6.246], [8.366, 3.379, 14.418], [3.162, 5.57, 14.844], [4.762, 9.694, 9.746], [2.69, 1.112, 6.402], [5.514, 7.459, 11.886], [3.223, 8.156, 14.412], [9.29, 9.329, 11.311], [4.149, 0.706, 14.651], [0.716, 1.003, 12.118], [8.066, 5.465, 8.837], [3.305, 2.425, 9.918], [7.866, 10.083, 11.182], [8.619, 6.443, 6.283], [5.19, 9.317, 8.17], [2.451, 5.576, 8.593], [8.099, 9.102, 5.949], [5.48, 3.956, 21.863], [4.011, 7.457, 23.25], [2.715, 2.21, 23.626], [4.019, 5.652, 19.392], [5.157, 9.207, 23.676], [6.899, 5.758, 19.988], [9.242, 3.612, 17.829], [8.01, 3.958, 21.673], [6.76, 3.996, 18.101], [6.597, 5.707, 22.154], [1.346, 2.21, 22.151], [9.407, 2.099, 19.761], [9.375, 5.621, 19.466], [0.054, 2.33, 12.681], [1.348, 9.209, 22.148], [0.119, 5.719, 17.86], [10.409, 2.207, 23.677], [3.019, 0.527, 19.514], [6.871, 7.676, 17.985], [2.716, 9.212, 23.623], [2.714, 5.713, 23.624], [4.011, 0.457, 23.253], [8.154, 3.932, 19.59], [4.333, 3.817, 17.094], [5.675, 2.167, 18.128], [4.158, 7.84, 17.704], [4.307, 0.416, 17.786], [9.394, 9.188, 19.764], [5.6, 9.266, 18.347], [2.761, 7.459, 21.666], [4.128, 9.263, 19.791], [5.156, 5.706, 23.676], [0.612, 9.467, 16.175], [7.965, 5.71, 23.63], [6.823, 2.22, 19.966], [7.941, 4.074, 16.236], [0.23, 3.959, 21.864], [6.865, 9.188, 20.045], [0.232, 7.459, 21.863], [10.409, 9.208, 23.676], [9.262, 7.458, 23.256], [9.523, 7.524, 17.832], [1.577, 2.237, 19.986], [2.778, 4.043, 19.535], [1.392, 3.953, 18.002], [0.352, 9.073, 18.3], [4.01, 3.956, 23.254], [8.011, 0.458, 21.671], [1.523, 7.328, 17.982], [7.967, 2.21, 23.631], [8.012, 7.457, 21.672], [0.286, 2.169, 18.26], [1.586, 5.714, 20.034], [6.598, 2.209, 22.156], [1.607, 9.127, 19.951], [6.82, 0.432, 18.173], [10.494, 1.901, 15.974], [2.76, 0.459, 21.667], [5.483, 0.459, 21.864], [9.263, 0.457, 23.254], [0.232, 0.458, 21.86], [1.346, 5.71, 22.15], [2.938, 7.443, 19.476], [5.157, 2.207, 23.68], [6.599, 9.208, 22.153], [8.238, 0.399, 19.598], [5.485, 7.457, 21.863], [9.261, 3.958, 23.257], [7.966, 9.211, 23.629], [8.214, 7.432, 19.505], [2.758, 3.959, 21.669], [10.408, 5.709, 23.678], [6.442, 0.774, 14.785], [1.951, 6.591, 12.658], [4.074, 2.369, 19.454], [6.728, 2.252, 16.283], [2.522, 2.798, 14.634], [9.823, 0.166, 15.963], [6.91, 5.776, 15.945], [3.962, 2.205, 12.464], [0.108, 3.512, 14.446], [1.564, 0.465, 18.124], [5.724, 9.332, 15.932], [7.151, 7.9, 15.105], [3.445, 9.457, 15.994], [9.292, 7.844, 11.961], [9.928, 5.137, 16.013], [8.316, 10.01, 15.094], [3.886, 3.969, 15.333], [5.311, 3.682, 14.358], [5.586, 5.875, 17.91], [1.986, 0.636, 13.104], [6.85, 3.852, 12.872]]}, "structure_after_r2SCAN": {"cell_angstrom": [10.5, 10.5, 29.0], "elements": "O O O O O O O O O Si O O Si Si O Si Si Si O O O O O O O Si O O O O O Si O O O O O O O O O O Si Si Si O Si O O O Si O O O Si Si O O Si Si Si O Si O Si Si O O Si O Si Si O Hf O O O O O O O Hf Hf O O O Hf Hf O Hf O O O Hf Hf O Hf O O O Hf O O O O O O Hf O O O O Hf O O Hf O Hf Hf O O O O Hf O Hf O O O O O Hf O Hf Hf O Hf Hf O Hf O Hf O O Ho O O O O Ti O O Ho O O Ho Ho O O O Ti O Ho O Ho", "tags": "100100010010101110101101110110001101111000110010000000101110111110110000222121121221112121122211111112121211212221111122122112111222221221222122111111111111111111111", "positions_angstrom": [[2.345, 4.266, 11.787], [7.977, 2.748, 6.947], [0.426, 9.484, 7.529], [4.396, 6.511, 12.602], [2.584, 2.646, 5.819], [4.185, 0.449, 6.28], [9.515, 9.741, 5.342], [1.551, 5.829, 9.896], [2.039, 4.202, 7.845], [7.746, 1.691, 8.142], [10.238, 10.186, 12.252], [6.371, 1.012, 7.685], [2.397, 1.085, 9.539], [0.568, 9.525, 5.902], [4.947, 4.114, 10.883], [5.369, 5.244, 9.745], [3.062, 6.905, 13.461], [9.56, 9.828, 8.317], [5.592, 0.434, 10.306], [1.297, 8.131, 5.405], [8.692, 6.161, 10.114], [3.215, 10.235, 9.784], [8.597, 4.931, 5.705], [4.726, 8.523, 10.8], [7.562, 1.991, 9.763], [1.414, 5.58, 11.467], [0.085, 3.268, 6.317], [6.418, 8.142, 12.874], [5.987, 6.439, 10.62], [8.351, 9.051, 7.561], [9.152, 0.88, 8.147], [5.559, 10.349, 6.938], [9.649, 0.352, 17.192], [7.806, 5.637, 12.551], [2.138, 6.81, 7.581], [1.017, 0.984, 10.348], [9.767, 9.228, 9.792], [6.759, 1.709, 12.349], [10.369, 5.346, 11.97], [9.245, 4.48, 8.289], [2.243, 1.184, 7.971], [7.773, 6.522, 7.656], [8.972, 6.252, 11.695], [3.102, 1.638, 13.572], [9.147, 3.828, 6.781], [1.614, 5.299, 5.522], [3.561, 3.313, 11.243], [8.038, 7.598, 5.32], [1.598, 0.23, 5.569], [6.657, 4.666, 8.916], [1.607, 3.85, 6.327], [4.051, 5.562, 8.839], [10.165, 6.702, 6.685], [6.602, 9.758, 5.798], [6.975, 0.971, 10.926], [1.216, 6.734, 6.246], [8.425, 3.451, 13.992], [2.74, 5.766, 14.614], [4.73, 9.705, 9.724], [2.69, 1.112, 6.402], [5.449, 7.474, 11.803], [3.168, 8.349, 14.057], [9.246, 9.318, 11.319], [4.067, 0.734, 14.46], [0.637, 1.001, 11.933], [8.066, 5.465, 8.837], [3.132, 2.477, 9.958], [7.852, 10.128, 11.203], [8.619, 6.443, 6.283], [5.19, 9.317, 8.17], [2.451, 5.576, 8.593], [8.099, 9.102, 5.949], [5.545, 4.007, 21.199], [4.076, 7.508, 22.587], [2.78, 2.261, 22.962], [4.115, 5.758, 18.97], [5.222, 9.257, 23.012], [6.981, 5.854, 19.339], [9.305, 3.467, 17.225], [8.075, 4.009, 21.009], [6.851, 4.021, 17.553], [6.662, 5.757, 21.49], [1.411, 2.26, 21.487], [9.542, 2.105, 19.184], [9.438, 5.635, 18.767], [-0.053, 2.359, 12.326], [1.413, 9.259, 21.484], [0.327, 5.848, 17.318], [10.474, 2.257, 23.013], [3.121, 0.59, 18.908], [7.012, 7.736, 17.307], [2.781, 9.262, 22.959], [2.779, 5.763, 22.961], [4.076, 0.507, 22.589], [8.301, 3.909, 18.972], [4.218, 4.047, 16.909], [5.756, 2.209, 17.564], [4.292, 7.808, 17.186], [4.433, 0.503, 17.246], [9.479, 9.24, 19.154], [5.696, 9.32, 17.71], [2.826, 7.509, 21.002], [4.205, 9.322, 19.169], [5.22, 5.757, 23.012], [0.718, 9.506, 15.547], [8.03, 5.76, 22.966], [6.939, 2.223, 19.333], [8.037, 4.175, 15.765], [0.295, 4.01, 21.2], [6.956, 9.242, 19.376], [0.296, 7.51, 21.199], [10.474, 9.259, 23.012], [9.326, 7.509, 22.592], [9.656, 7.594, 17.233], [1.681, 2.286, 19.281], [2.941, 4.087, 18.797], [1.493, 3.987, 17.261], [0.433, 9.155, 17.697], [4.074, 4.006, 22.59], [8.076, 0.509, 21.008], [1.677, 7.484, 17.305], [8.032, 2.261, 22.967], [8.077, 7.508, 21.008], [0.392, 2.187, 17.597], [1.611, 5.752, 19.26], [6.663, 2.259, 21.492], [1.677, 9.206, 19.327], [6.958, 0.506, 17.465], [10.563, 1.918, 15.377], [2.825, 0.509, 21.003], [5.548, 0.509, 21.2], [9.328, 0.507, 22.591], [0.297, 0.509, 21.196], [1.411, 5.76, 21.486], [3.048, 7.512, 18.864], [5.222, 2.258, 23.017], [6.664, 9.258, 21.489], [8.34, 0.45, 18.945], [5.55, 7.508, 21.199], [9.326, 4.008, 22.594], [8.031, 9.261, 22.965], [8.315, 7.485, 18.861], [2.823, 4.009, 21.006], [10.473, 5.759, 23.014], [6.388, 0.638, 14.452], [1.873, 6.826, 12.346], [4.199, 2.396, 18.939], [6.55, 2.414, 15.618], [2.427, 2.874, 14.421], [9.918, 0.192, 15.312], [6.924, 5.784, 15.472], [4.009, 2.315, 12.405], [0.122, 3.648, 13.979], [1.765, 0.451, 17.408], [5.718, 9.322, 15.531], [7.232, 7.909, 14.869], [3.261, 9.547, 15.696], [9.211, 7.84, 11.992], [9.941, 5.212, 15.55], [8.319, 10.003, 14.704], [3.56, 4.213, 15.166], [4.935, 4.147, 14.165], [5.686, 5.911, 17.475], [1.962, 0.754, 12.863], [6.621, 3.889, 12.853]]}, "notes_on_the_results": {"known_limit": "Where our DFT code holds a lanthanide's 4f shell in the core, it uses pslibrary's PAW files with an added f projector. That projector was set by agreement with VASP, so a repeat in VASP isn't wholly independent. "}, "run_times": ["melt and quench of 2 cells with the learned potential PET-MAD, 64 runs (165 atoms): 2,099 to 6,058 s each on 4 vCPUs (AMD EPYC, Intel Xeon).", "r²SCAN relaxation in our DFT code, 128 runs (165 atoms): 140 to 911 s each on 16 vCPUs (AMD EPYC, Intel Xeon).", "HSE06 single point in our DFT code, 4 runs (165 atoms): 481 to 736 s each on 16 vCPUs (AMD EPYC)."]}